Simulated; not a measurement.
{"formula": "Mg2Al2Se5", "space_group": "P-3m1", "property": "Seebeck coefficient against doping and temperature", "of": {"carriers": "holes"}, "method": {"name": "Boltzmann equation at a constant relaxation time, on r²SCAN's bands with spin–orbit coupling and without rVV10", "program": "The DFT code and BoltzTraP2 26.3.1", "known_error": "In our only tests with gaps over 1 eV in r²SCAN, on three oxides and TiCoSb, whose gaps reach 2.2 eV, it fell short of all 14 measured coefficients, typically by a third. Our checks add no k-points between the lines that a note describes, so a value can occasionally be off by several times what they show, above all where many bands cross near an edge, as in a supercell."}, "notes": ["Each mass is that of one parabolic band with as many holes and the same conductivity or Seebeck coefficient.", "While one sign of carrier conducts, the coefficient depends on how the relaxation time changes with energy, and not on its length. The second set of values has scattering in proportion to the density of states, which in doped crystals missed measurements by more, nearly always falling short, and sometimes had the wrong sign.", "Doping only moves the Fermi level in the static crystal's bands, which is crude at 10²¹ per cm³. Phonon drag and polarons are left out, and whether the crystal can be so doped or so heated isn't calculated.", "The remaining notes are on the crystal's structure and ground state.", "The gap in r²SCAN+rVV10 is typically 20 to 30% too narrow, by our tests."], "caution": "Some of these results are doubtful; see the notes after them.", "structure": {"cell": {"a": 3.873, "c": 16.034}, "sites": [["Mg", "2d", "1/3", "2/3", 0.099], ["Al", "2d", "1/3", "2/3", 0.67], ["Se", "1a", 0, 0, 0], ["Se", "2d", "1/3", "2/3", 0.3956], ["Se", "2d", "1/3", "2/3", 0.8126]], "relaxed_in": "r²SCAN+rVV10", "starting_structure": "a calculated one from the Materials Project"}, "values": {"net_doping_per_cm3": [1e+18, 1e+19, 1e+20, 1e+21], "seebeck_coefficient_microvolt_per_K": {"300 K": [468, 271, 99, 64], "600 K": [582, 385, 209, 107], "900 K": [671, 474, 287, 143]}, "seebeck_coefficient_with_scattering_by_density_of_states_microvolt_per_K": {"300 K": [436, 237, 47, 37], "600 K": [513, 316, 129, 61], "900 K": [579, 382, 194, 82]}, "seebeck_coefficient_by_axis_microvolt_per_K": {"a": {"300 K": [468, 271, 99, 64], "600 K": [582, 385, 209, 107], "900 K": [670, 473, 287, 142]}, "c": {"300 K": [512, 311, 107, 85], "600 K": [631, 434, 257, 141], "900 K": [739, 544, 356, null]}}, "conductivity_over_relaxation_time_1e18_per_ohm_m_s": {"300 K": [0.029, 0.28, 2.1, 14], "600 K": [0.02, 0.19, 1.7, 15], "900 K": [0.017, 0.17, 1.6, 15]}, "conductivity_over_relaxation_time_by_axis_1e18_per_ohm_m_s": {"a": {"300 K": [0.043, 0.42, 3.1, 22], "600 K": [0.03, 0.29, 2.6, 22], "900 K": [0.025, 0.25, 2.4, 22]}, "c": {"300 K": [4.3e-05, 0.00044, 0.0042, 0.051], "600 K": [4.1e-05, 0.0004, 0.0039, 0.055], "900 K": [4.6e-05, 0.00046, 0.0047, 0.061]}}, "undoped_seebeck_coefficient_microvolt_per_K": {"900 K": -776}, "undoped_seebeck_coefficient_with_scattering_by_density_of_states_microvolt_per_K": {"900 K": -926}, "undoped_seebeck_coefficient_by_axis_microvolt_per_K": {"a": {"900 K": -750}, "c": {"900 K": -1085}}, "undoped_conductivity_over_relaxation_time_1e18_per_ohm_m_s": {"900 K": 0.00013}, "undoped_conductivity_over_relaxation_time_by_axis_1e18_per_ohm_m_s": {"a": {"900 K": 0.00018}, "c": {"900 K": 3.1e-05}}, "undoped_carriers_of_each_sign_per_cm3": {"900 K": 1300000000000000.0}, "fermi_level_below_the_valence_band_top_eV": {"300 K": [-0.09, -0.03, 0.06, 0.25], "600 K": [-0.24, -0.12, 0.02, 0.24], "900 K": [-0.41, -0.23, -0.04, 0.22]}, "conductivity_mass_in_electron_masses": {"300 K": [0.98, 1.0, 1.4, 1.9], "600 K": [1.4, 1.4, 1.6, 1.9], "900 K": [1.7, 1.7, 1.8, 1.9]}, "seebeck_mass_in_electron_masses": {"300 K": [0.82, 0.81, 0.77, 2.2], "600 K": [0.99, 1.0, 1.1, 2.0], "900 K": [1.3, 1.3, 1.4, 1.9]}, "highest_power_factor_over_relaxation_time_1e10_W_per_m_K2_s": {"300 K": 5.9, "600 K": 17, "900 K": 30}, "doping_at_that_power_factor_per_cm3": {"300 K": 1e+21, "600 K": 1e+21, "900 K": 1e+21}, "seebeck_coefficient_at_that_power_factor_microvolt_per_K": {"300 K": 64, "600 K": 107, "900 K": 143}, "with_a_coefficient_of_at_least_100_microvolt_per_K": {"highest_power_factor_over_relaxation_time_1e10_W_per_m_K2_s": {"300 K": 2.5}, "doping_at_that_power_factor_per_cm3": {"300 K": 3e+19}, "seebeck_coefficient_at_that_power_factor_microvolt_per_K": {"300 K": 176}}, "gap_of_these_bands_eV": 1.72}, "ground_state": {"method": "r²SCAN+rVV10", "program": "dft", "energy_above_hull_meV_per_atom": 17, "magnetic_order": "none"}, "notes_on_the_results": {"notes": ["The bands have a gap of 1.72 eV, against a gap of 1.85 eV without spin–orbit coupling.", "The sums count the calculated bands' states within 1.2 eV of the band edges, with BoltzTraP2's limit on the Fermi function's argument (fd._FD_XMAX) set to 60. For the second set, our script finds the mean squared velocity at each energy in bins of 0.005 meV, on up to eight randomly shifted k-meshes.", "BoltzTraP2 interpolated the bands from 1,175 k-points that symmetry leaves distinct, and misses further points near the edges by about 1 meV. The crystal's lattice planes lie up to 16.0 Å apart, so each k-point near a band edge was put on a line of 16 across the zone, at right angles to those planes. As a check, the sums were repeated with lines of half as many, and with a Fourier series that is smoother from one line to the next, each time with other random shifts. That changes the given tables of Seebeck coefficients and conductivities by 4% or less, with a coefficient's size taken as at least 86 μV/K and at most 500. Any that it changes by over 5%, or doesn't give, is null, as is an axis's coefficient wherever its conductivity is. So is any mass or power factor that rests on one, or itself changes by over 10%, or whose best doping isn't settled.", "The undoped values hang on the gap, and the coefficient above all on the assumption that electrons and holes have the same relaxation time. At 900 K they hold only for a perfect crystal, since a real one's defects can outnumber so few carriers. At 300 and 600 K so few carriers cross the gap that they aren't given.", "The values without an axis are for grains of all orientations side by side. It can conduct under 5% as well along c as it does at best, so the coefficient there is of little use.", "The highest power factor is sought among the dopings of 10¹⁷ to 10²¹ per cm³ that give the coefficient the carriers' own sign, and leave the Fermi level within 0.5 eV of the gap. At 300, 600 and 900 K it is still rising at one of those limits. At 300 K its coefficient is under 100 μV/K in size, so the carriers' own conduction of heat would leave a poor thermoelectric."]}, "run_times": {"this_property": ["r²SCAN single point, 2 runs (9 atoms): 9 s (72 k-points) and 9 s (225 k-points) on 4 vCPUs (AMD EPYC).", "r²SCAN single point with band energies, 2 runs (9 atoms, 72 k-points): 9 s (bands at 3 k-points) and 12 s (bands at 55 k-points) on 4 vCPUs (AMD EPYC).", "r²SCAN+SOC single point with band energies, 7 runs (9 atoms, 72 k-points): from 19 s (bands at 27 k-points) to 2.2 min (bands at 247 k-points) on 16 vCPUs, summing to 6.2 min.", "BoltzTraP2, band interpolation and Boltzmann transport, 3 runs (9 atoms, 10 bands): from 15 s (599 irreducible k-points) to 66 s (1,175 irreducible k-points) on 4 vCPUs (AMD EPYC), summing to 2.2 min.", "Together these used 1.9 vCPU-hours."]}}